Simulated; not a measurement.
{"material": "Fm-3m Cu(111) on Pm-3m SmRh(111)", "family": "joints between two conductors", "design": {"substrate": "SmRh", "film": "Cu", "fit": 1}, "method": "One abrupt interface between two stoichiometric slabs in vacuum, at 0 K, with the film strained to the substrate. Indices are on the axes of each space group's standard setting. Each crystal was relaxed beforehand in r²SCAN+rVV10 in VASP. The learned potential PET-MAD ranked its faces and endings, and with D3 chose the arrangement, and but for magnetic metals and some other magnets set the film's thinning and inner displacements and each slab's far face, which DFT holds as they are. r²SCAN+rVV10 in our DFT code (PAW, 480 eV, dipole correction) relaxed up to 6 Å on each side of the interface, and the same atoms of each slab alone, for up to three pairs of endings. The values are those of the pair with the highest work of separation less the cost of its two cuts, which is the potential's less what the bare slabs gain in DFT.", "check_against_measurements": {"summary": "The works were compared with published values for 30 pairs. The 6 pairs of solid elements, whose values rest on estimated surface energies, were 0.27 J/m² off (root mean square), but the 24 of a metal on a carbide, nitride or boride, mostly measured as liquid drops and then raised by 28% (the median by which the solid metals' calculated surface energies exceed their liquids' measured surface tensions), were 1.3 J/m² too high on average, and their differences hardly beat predicting none (1.15 against 1.26 J/m²). The work functions of 41 faces, nearly all of elements, were 0.31 eV off, and 0.11 eV too low on average. Works between other compounds, and the distance, are unchecked. About a fifth of the library was added after this comparison: most of its magnets, ordered alloys and semimetals, every crystal of over 24 atoms, and those with Pr, Nd or a noble gas.", "properties": {"work of separation": {"bar": "missed, with an error in a change of 1.18 J/m², against a bar of 0.45 and 1.44 for predicting no change", "least_change_taken_as_resolved": "1.45 J/m²"}, "contact potential": {"bar": "missed, with an error in a change of 0.41 eV, against a bar of 0.30 and 0.82 for predicting no change", "least_change_taken_as_resolved": "0.45 eV"}}}, "warnings": ["The 4f electrons of Sm are held in the core, as for a trivalent atom, by pslibrary's PAW files with an added f projector that was set by agreement with VASP.", "Nothing tests how far the two crystals would react in time, or whether this interface could be grown. Other faces, endings or oxygen contents can give very different values."], "caution": "Some of these results are doubtful; see the notes after them.", "substrate": {"formula": "SmRh", "space_group": "Pm-3m", "lattice_lengths_A": [3.468, 3.468, 3.468], "face": "(111)", "cells_in_the_ending": 1, "outer_planes_before_relaxing": "Rh, Sm at 1.0 Å, Rh at 2.0 Å", "on_the_relaxed_bare_face": "each element's outermost atom lies at a depth of 0.0 Å for Rh and 0.3 Å for Sm", "bare_work_function_eV": 3.8}, "film": {"formula": "Cu", "space_group": "Fm-3m", "lattice_lengths_A": [3.569, 3.569, 3.569], "face": "(111)", "cells_in_the_ending": 1, "outer_planes_before_relaxing": "Cu, Cu at 2.1 Å", "note": "The lattice lengths are the unstrained crystal's, and the bare levels the strained film's.", "bare_work_function_eV": 5.06}, "fit": "4 cells of Cu(111) on 1 of SmRh(111), with [01-1] along [10-1], in 20.8 Å² and 36 atoms; the film is strained by −2.8% and −2.8% in the plane and +1.8% along its normal", "values": {"work_of_separation_J_per_m2": 3.27, "shortest_distance_across_A": 2.53, "contact_potential_eV": 1.27}, "standard_errors": {}, "definitions": {"work_of_separation_J_per_m2": "The energy to part the interface into two relaxed slabs, with the film still strained.", "shortest_distance_across_A": "The shortest distance between an atom of the substrate and one of the film.", "contact_potential_eV": "The film's work function less the substrate's, on the bare faces that join."}, "search": ["the learned potential PET-MAD, with D3's dispersion, relaxed 32 placings of 2 pairs of endings, and has a work of separation of 3.53 J/m² for this one", "SmRh ends, before relaxing and in one cell of its face, in Rh, Sm at 1.0 Å, Rh at 2.0 Å", "the potential has no spin, and was given Y in place of Sm"], "other_endings": ["in the same DFT with SmRh ending in Sm, Rh at 1.0 Å, Sm at 2.0 Å, which ranks 1.18 J/m² behind: contact potential +2.48 eV and work of separation 2.11 J/m², with a bare work function of 2.58 eV for SmRh and Cu–Sm nearest across (its joined cell's furthest atom, of Cu, moved 0.34 Å)"], "bonding": "shortest distance across 2.53 Å (Cu–Rh, the film's atom first); contacts within 1.17 times their covalent radii and 0.7 Å of both atoms' shortest: Cu–Rh 33.6 per nm² at 2.53–3.04 Å, Cu–Sm 28.8 per nm² at 2.98–3.26 Å", "structure": {"cell_A": [[4.905, 0.0, 0.0], [-2.452, 4.248, 0.0], [0.0, 0.0, 35.84]], "symbols": "Sm Rh Sm Rh Sm Rh Sm Rh Sm Rh Sm Rh Cu Cu Cu Cu Cu Cu Cu Cu Cu Cu Cu Cu Cu Cu Cu Cu Cu Cu Cu Cu Cu Cu Cu Cu", "substrate_atoms": 12, "positions_from_the_learned_potential_A": [[-0.0, 0.0, 6.61], [-0.0, 2.83, 7.61], [2.45, 1.41, 8.5], [2.45, 4.25, 9.38], [0.0, 2.83, 10.43], [2.45, 1.42, 11.34], [0.0, 0.0, 12.35], [-0.0, 2.83, 13.31], [2.45, 1.42, 14.22], [-0.0, 0.0, 15.23], [-0.0, 2.83, 16.32], [2.45, 1.42, 16.87], [1.23, 3.54, 29.23], [3.68, 0.71, 27.16], [2.45, 0.01, 25.1], [1.22, 3.54, 23.03], [3.68, 0.7, 20.95], [-0.0, 4.24, 18.93], [-0.0, 1.42, 29.23], [-0.0, 2.83, 27.16], [3.67, 2.13, 25.1], [-0.01, 1.42, 23.03], [-0.01, 2.83, 20.99], [-1.22, 2.13, 18.94], [-1.23, 3.54, 29.23], [1.23, 0.71, 27.16], [4.9, 0.01, 25.1], [-1.24, 3.55, 23.03], [1.2, 0.7, 20.94], [0.0, 0.01, 17.94], [2.45, 1.42, 29.23], [2.45, 2.83, 27.16], [1.22, 2.13, 25.1], [2.44, 1.42, 23.02], [2.44, 2.85, 20.95], [1.22, 2.14, 18.93]], "relaxed_positions_A": [[-0.0, 0.0, 6.61], [-0.0, 2.83, 7.61], [2.45, 1.41, 8.5], [2.45, 4.25, 9.38], [0.0, 2.83, 10.43], [2.45, 1.42, 11.34], [-0.01, 0.0, 12.41], [-0.01, 2.84, 13.39], [2.44, 1.42, 14.33], [-0.01, 0.01, 15.37], [-0.01, 2.84, 16.47], [2.45, 1.42, 17.0], [1.25, 3.52, 29.44], [3.7, 0.69, 27.37], [2.47, -0.01, 25.3], [1.23, 3.54, 23.22], [3.66, 0.72, 21.12], [-0.01, 4.25, 19.09], [0.02, 1.4, 29.44], [0.02, 2.81, 27.37], [3.7, 2.11, 25.3], [-0.0, 1.41, 23.22], [-0.02, 2.84, 21.15], [-1.23, 2.13, 19.09], [-1.2, 3.52, 29.44], [1.25, 0.69, 27.37], [4.92, -0.01, 25.3], [-1.23, 3.54, 23.22], [1.19, 0.72, 21.11], [-0.01, 0.01, 18.09], [2.47, 1.4, 29.44], [2.47, 2.81, 27.37], [1.24, 2.11, 25.3], [2.45, 1.42, 23.21], [2.43, 2.86, 21.11], [1.21, 2.13, 19.09]], "largest_force_eV_per_A": 0.021}, "notes_on_the_results": {"known_limit": "Where our DFT code holds a lanthanide's 4f shell in the core, it uses pslibrary's PAW files with an added f projector. That projector was set by agreement with VASP, so a repeat in VASP isn't wholly independent. "}, "run_times": ["structure search with the learned potential PET-MAD and D3 (36 atoms): 92 s on 16 vCPUs (AMD EPYC).", "r²SCAN+rVV10 relaxation of a slab in our DFT code, 5 runs (12 to 36 atoms): 18 to 156 s each on 16 vCPUs (AMD EPYC).", "r²SCAN+rVV10 single point of a slab in our DFT code, 5 runs (12 to 36 atoms): 12 to 122 s each on 16 vCPUs (AMD EPYC)."]}